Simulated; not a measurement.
{"material": "amorphous Si₀.₈Ta₀.₂O₂.₁ on GaN", "family": "amorphous insulators on GaN and silicon carbide", "design": {"channel": "GaN", "host": "Si", "guest": "Ta", "share": 0.2, "nitrogen": 0}, "what": "one periodic stack of amorphous Si₀.₈Ta₀.₂O₂.₁ and GaN(0001), with two interfaces", "formula": "Ga120Ta8H18N120O93Si32", "method": "Quenched from the melt with the learned potential PET-MAD, and partly relaxed in r²SCAN with the channel's inner planes held. The barriers use this stack's line-up, HSE06 edges for the channel, and dielectric-dependent PBE0 edges for the vibrating glass. The channel is two mirrored halves, whose backs are capped with hydrogen and face each other across a gap.", "check_against_measurements": {"summary": "Barriers for holes were compared with 18 photoemission values from three groups, mostly of simple oxides on GaN. A change of insulator within one group's values was 0.63 eV off, against 1.03 eV for predicting no change, but among the metal oxides alone it was hardly better than predicting no change. Barriers for electrons failed the same check (1.6 eV off, no better than no change), and oxynitrides, the interface's own dipole and the other properties are unchecked.", "properties": {"barrier for holes": {"bar": "missed, with an error in a change of 0.63 eV, where 0.5 was allowed and predicting no change gives 1.03", "least_change_taken_as_resolved": "0.65 eV"}}, "failed": {"barrier for electrons": "an error in a change of 1.63 eV, against a bar of 0.50 and 1.60 for predicting no change"}}, "known_limit": "Against 12 measured cases on GaN and SiC, ten of this method's conduction edges were within about 0.8 eV, as often high as low. MgO's was about 3 eV too low, and that of an oxide of Al and Ti 1.5 eV too high. So a change in the barrier for electrons between insulators was no better than predicting none.", "caveats": ["By our own rule, a cell is partly crystallised if its cations' strongest Bragg peak is over half a perfect crystal's. Glassy ones have 0.15 to 0.4 of it, and some lie between.", "The hybrid's gaps of these glasses can miss those of real films by about 2 eV either way. Silica's is 9.9 eV against a measured 8.9 (Afanas'ev and Stesmans, 2000), and MgO's barriers on GaN are 2.3 eV for holes and 0.1 for electrons, against a measured 1.2 and 2.8 (Supardan and colleagues, 2019)."], "against_photoemission": "This very pair wasn't compared. In the check's SiO₂ on GaN, the barrier for holes is within 0.1 eV of the median of 2 series of measurements (whose values span 1.2 eV). This design may miss by another amount.", "quench_ps": 13.8, "partly_crystallised": false, "strongest_bragg_peak_of_the_cations": 0.207, "barriers_ev": {"electrons": 3.019, "holes": 2.067}, "r2scan_gap_at_one_k_point_ev": 2.312, "largest_force_left_ev_angstrom": 0.116, "structure_from_learned_potential": {"lattice_angstrom": [[9.567, 5.524, 0.0], [-9.567, 5.524, 0.0], [0.0, 0.0, 48.688]], "sites_fractional": [["Ga", 0.0002, 0.5108, 0.5761], ["Ga", 0.1583, 0.8265, 0.574], ["Ga", 0.0112, 0.0007, 0.5774], ["Ga", 0.1578, 0.3283, 0.5765], ["Ga", 0.3308, 0.6633, 0.5797], ["Ga", 0.3332, 0.1755, 0.5737], ["Ga", 0.4987, 0.4987, 0.5772], ["Ga", 0.6673, 0.8357, 0.5746], ["Ga", 0.4991, 0.9968, 0.5764], ["Ga", 0.6602, 0.3257, 0.574], ["Ga", 0.8249, 0.6635, 0.5755], ["Ga", 0.833, 0.1629, 0.5779], ["N", 0.1731, 0.669, 0.5624], ["N", 0.3299, 0.9993, 0.565], ["N", 0.163, 0.1679, 0.5612], ["N", 0.3291, 0.4967, 0.5652], ["N", 0.4955, 0.8286, 0.5635], ["N", 0.5015, 0.3386, 0.5614], ["N", 0.6622, 0.667, 0.5625], ["N", 0.8412, 0.9988, 0.5638], ["N", 0.6651, 0.1607, 0.5624], ["N", 0.8266, 0.4964, 0.5632], ["N", 0.9947, 0.8274, 0.5626], ["N", 0.9927, 0.3381, 0.5638], ["Ga", 0.1683, 0.6665, 0.5226], ["Ga", 0.3336, 0.0001, 0.5232], ["Ga", 0.1653, 0.1668, 0.5223], ["Ga", 0.3327, 0.4996, 0.5241], ["Ga", 0.4985, 0.8319, 0.5233], ["Ga", 0.5005, 0.335, 0.5221], ["Ga", 0.6659, 0.6664, 0.5228], ["Ga", 0.8353, 0.0004, 0.5235], ["Ga", 0.6671, 0.1656, 0.5229], ["Ga", 0.8327, 0.4994, 0.523], ["Ga", 0.999, 0.8331, 0.5226], ["Ga", 0.9984, 0.3337, 0.5236], ["N", 0.0, 0.5, 0.5098], ["N", 0.1667, 0.8333, 0.5098], ["N", 0.0, 0.0, 0.5098], ["N", 0.1667, 0.3333, 0.5098], ["N", 0.3333, 0.6667, 0.5098], ["N", 0.3333, 0.1667, 0.5098], ["N", 0.5, 0.5, 0.5098], ["N", 0.6667, 0.8333, 0.5098], ["N", 0.5, 0.0, 0.5098], ["N", 0.6667, 0.3333, 0.5098], ["N", 0.8333, 0.6667, 0.5098], ["N", 0.8333, 0.1667, 0.5098], ["Ga", 0.0, 0.5, 0.4696], ["Ga", 0.1667, 0.8333, 0.4696], ["Ga", 0.0, 0.0, 0.4696], ["Ga", 0.1667, 0.3333, 0.4696], ["Ga", 0.3333, 0.6667, 0.4696], ["Ga", 0.3333, 0.1667, 0.4696], ["Ga", 0.5, 0.5, 0.4696], ["Ga", 0.6667, 0.8333, 0.4696], ["Ga", 0.5, 0.0, 0.4696], ["Ga", 0.6667, 0.3333, 0.4696], ["Ga", 0.8333, 0.6667, 0.4696], ["Ga", 0.8333, 0.1667, 0.4696], ["N", 0.1667, 0.6667, 0.4564], ["N", 0.3333, 1.0, 0.4564], ["N", 0.1667, 0.1667, 0.4564], ["N", 0.3333, 0.5, 0.4564], ["N", 0.5, 0.8333, 0.4564], ["N", 0.5, 0.3333, 0.4564], ["N", 0.6667, 0.6667, 0.4564], ["N", 0.8333, 1.0, 0.4564], ["N", 0.6667, 0.1667, 0.4564], ["N", 0.8333, 0.5, 0.4564], ["N", 0.0, 0.8333, 0.4564], ["N", 1.0, 0.3333, 0.4564], ["Ga", 0.1667, 0.6667, 0.4162], ["Ga", 0.3333, 1.0, 0.4162], ["Ga", 0.1667, 0.1667, 0.4162], ["Ga", 0.3333, 0.5, 0.4162], ["Ga", 0.5, 0.8333, 0.4162], ["Ga", 0.5, 0.3333, 0.4162], ["Ga", 0.6667, 0.6667, 0.4162], ["Ga", 0.8333, 1.0, 0.4162], ["Ga", 0.6667, 0.1667, 0.4162], ["Ga", 0.8333, 0.5, 0.4162], ["Ga", 0.0, 0.8333, 0.4162], ["Ga", 1.0, 0.3333, 0.4162], ["N", 0.0, 0.5, 0.4031], ["N", 0.1667, 0.8333, 0.4031], ["N", 0.0, 0.0, 0.4031], ["N", 0.1667, 0.3333, 0.4031], ["N", 0.3333, 0.6667, 0.4031], ["N", 0.3333, 0.1667, 0.4031], ["N", 0.5, 0.5, 0.4031], ["N", 0.6667, 0.8333, 0.4031], ["N", 0.5, 0.0, 0.4031], ["N", 0.6667, 0.3333, 0.4031], ["N", 0.8333, 0.6667, 0.4031], ["N", 0.8333, 0.1667, 0.4031], ["Ga", 0.0, 0.5, 0.3629], ["Ga", 0.1667, 0.8333, 0.3629], ["Ga", 0.0, 0.0, 0.3629], ["Ga", 0.1667, 0.3333, 0.3629], ["Ga", 0.3333, 0.6667, 0.3629], ["Ga", 0.3333, 0.1667, 0.3629], ["Ga", 0.5, 0.5, 0.3629], ["Ga", 0.6667, 0.8333, 0.3629], ["Ga", 0.5, 0.0, 0.3629], ["Ga", 0.6667, 0.3333, 0.3629], ["Ga", 0.8333, 0.6667, 0.3629], ["Ga", 0.8333, 0.1667, 0.3629], ["N", 0.1667, 0.6667, 0.3498], ["N", 0.3333, 1.0, 0.3498], ["N", 0.1667, 0.1667, 0.3498], ["N", 0.3333, 0.5, 0.3498], ["N", 0.5, 0.8333, 0.3498], ["N", 0.5, 0.3333, 0.3498], ["N", 0.6667, 0.6667, 0.3498], ["N", 0.8333, 1.0, 0.3498], ["N", 0.6667, 0.1667, 0.3498], ["N", 0.8333, 0.5, 0.3498], ["N", 0.0, 0.8333, 0.3498], ["N", 1.0, 0.3333, 0.3498], ["H", 0.3333, 1.0, 0.3288], ["H", 0.1667, 0.1667, 0.3288], ["H", 0.3333, 0.5, 0.3288], ["H", 0.5, 0.8333, 0.3288], ["H", 0.6667, 0.6667, 0.3288], ["H", 0.6667, 0.1667, 0.3288], ["H", 0.8333, 0.5, 0.3288], ["H", 0.0, 0.8333, 0.3288], ["H", 1.0, 0.3333, 0.3288], ["Ga", 0.0048, 0.504, 0.9987], ["Ga", 0.1543, 0.8349, 0.9985], ["Ga", 0.0045, 0.0103, 0.0025], ["Ga", 0.1636, 0.3398, 0.0058], ["Ga", 0.3359, 0.6794, 0.9967], ["Ga", 0.3376, 0.1777, 0.9963], ["Ga", 0.4989, 0.5034, 0.0014], ["Ga", 0.6884, 0.8348, 0.9997], ["Ga", 0.5013, 0.0055, 0.0021], ["Ga", 0.6767, 0.3367, 0.0003], ["Ga", 0.8366, 0.6864, 1.0], ["Ga", 0.8245, 0.1652, 0.9995], ["N", 0.1703, 0.676, 0.0119], ["N", 0.3277, 0.004, 0.0108], ["N", 0.1758, 0.1785, 0.0138], ["N", 0.3311, 0.5092, 0.0122], ["N", 0.5106, 0.837, 0.0111], ["N", 0.5066, 0.3373, 0.0119], ["N", 0.6622, 0.663, 0.0151], ["N", 0.8364, 0.0047, 0.0148], ["N", 0.6654, 0.1676, 0.0154], ["N", 0.8414, 0.5151, 0.011], ["N", 0.0012, 0.8441, 0.0156], ["N", 0.9926, 0.3316, 0.0137], ["Ga", 0.1677, 0.6685, 0.0523], ["Ga", 0.3312, 0.0004, 0.0522], ["Ga", 0.1684, 0.167, 0.0539], ["Ga", 0.3343, 0.5031, 0.0535], ["Ga", 0.502, 0.8333, 0.0523], ["Ga", 0.5009, 0.3329, 0.0526], ["Ga", 0.6668, 0.6669, 0.0542], ["Ga", 0.8331, 0.0001, 0.0539], ["Ga", 0.667, 0.1666, 0.0543], ["Ga", 0.8349, 0.5029, 0.0524], ["Ga", 0.0004, 0.8341, 0.0543], ["Ga", 0.997, 0.3325, 0.0539], ["N", 0.0, 0.5, 0.0665], ["N", 0.1667, 0.8333, 0.0665], ["N", 0.0, 0.0, 0.0665], ["N", 0.1667, 0.3333, 0.0665], ["N", 0.3333, 0.6667, 0.0665], ["N", 0.3333, 0.1667, 0.0665], ["N", 0.5, 0.5, 0.0665], ["N", 0.6667, 0.8333, 0.0665], ["N", 0.5, 0.0, 0.0665], ["N", 0.6667, 0.3333, 0.0665], ["N", 0.8333, 0.6667, 0.0665], ["N", 0.8333, 0.1667, 0.0665], ["Ga", 0.0, 0.5, 0.1067], ["Ga", 0.1667, 0.8333, 0.1067], ["Ga", 0.0, 0.0, 0.1067], ["Ga", 0.1667, 0.3333, 0.1067], ["Ga", 0.3333, 0.6667, 0.1067], ["Ga", 0.3333, 0.1667, 0.1067], ["Ga", 0.5, 0.5, 0.1067], ["Ga", 0.6667, 0.8333, 0.1067], ["Ga", 0.5, 0.0, 0.1067], ["Ga", 0.6667, 0.3333, 0.1067], ["Ga", 0.8333, 0.6667, 0.1067], ["Ga", 0.8333, 0.1667, 0.1067], ["N", 0.1667, 0.6667, 0.1198], ["N", 0.3333, 1.0, 0.1198], ["N", 0.1667, 0.1667, 0.1198], ["N", 0.3333, 0.5, 0.1198], ["N", 0.5, 0.8333, 0.1198], ["N", 0.5, 0.3333, 0.1198], ["N", 0.6667, 0.6667, 0.1198], ["N", 0.8333, 1.0, 0.1198], ["N", 0.6667, 0.1667, 0.1198], ["N", 0.8333, 0.5, 0.1198], ["N", 0.0, 0.8333, 0.1198], ["N", 1.0, 0.3333, 0.1198], ["Ga", 0.1667, 0.6667, 0.16], ["Ga", 0.3333, 1.0, 0.16], ["Ga", 0.1667, 0.1667, 0.16], ["Ga", 0.3333, 0.5, 0.16], ["Ga", 0.5, 0.8333, 0.16], ["Ga", 0.5, 0.3333, 0.16], ["Ga", 0.6667, 0.6667, 0.16], ["Ga", 0.8333, 1.0, 0.16], ["Ga", 0.6667, 0.1667, 0.16], ["Ga", 0.8333, 0.5, 0.16], ["Ga", 0.0, 0.8333, 0.16], ["Ga", 1.0, 0.3333, 0.16], ["N", 0.0, 0.5, 0.1732], ["N", 0.1667, 0.8333, 0.1732], ["N", 0.0, 0.0, 0.1732], ["N", 0.1667, 0.3333, 0.1732], ["N", 0.3333, 0.6667, 0.1732], ["N", 0.3333, 0.1667, 0.1732], ["N", 0.5, 0.5, 0.1732], ["N", 0.6667, 0.8333, 0.1732], ["N", 0.5, 0.0, 0.1732], ["N", 0.6667, 0.3333, 0.1732], ["N", 0.8333, 0.6667, 0.1732], ["N", 0.8333, 0.1667, 0.1732], ["Ga", 0.0, 0.5, 0.2134], ["Ga", 0.1667, 0.8333, 0.2134], ["Ga", 0.0, 0.0, 0.2134], ["Ga", 0.1667, 0.3333, 0.2134], ["Ga", 0.3333, 0.6667, 0.2134], ["Ga", 0.3333, 0.1667, 0.2134], ["Ga", 0.5, 0.5, 0.2134], ["Ga", 0.6667, 0.8333, 0.2134], ["Ga", 0.5, 0.0, 0.2134], ["Ga", 0.6667, 0.3333, 0.2134], ["Ga", 0.8333, 0.6667, 0.2134], ["Ga", 0.8333, 0.1667, 0.2134], ["N", 0.1667, 0.6667, 0.2265], ["N", 0.3333, 1.0, 0.2265], ["N", 0.1667, 0.1667, 0.2265], ["N", 0.3333, 0.5, 0.2265], ["N", 0.5, 0.8333, 0.2265], ["N", 0.5, 0.3333, 0.2265], ["N", 0.6667, 0.6667, 0.2265], ["N", 0.8333, 1.0, 0.2265], ["N", 0.6667, 0.1667, 0.2265], ["N", 0.8333, 0.5, 0.2265], ["N", 0.0, 0.8333, 0.2265], ["N", 1.0, 0.3333, 0.2265], ["H", 0.3333, 1.0, 0.2475], ["H", 0.1667, 0.1667, 0.2475], ["H", 0.3333, 0.5, 0.2475], ["H", 0.5, 0.8333, 0.2475], ["H", 0.6667, 0.6667, 0.2475], ["H", 0.6667, 0.1667, 0.2475], ["H", 0.8333, 0.5, 0.2475], ["H", 0.0, 0.8333, 0.2475], ["H", 1.0, 0.3333, 0.2475], ["Si", 0.1363, 0.1597, 0.7796], ["Si", 0.3998, 0.156, 0.8532], ["O", 0.0284, 0.6255, 0.6075], ["O", 0.0365, 0.5434, 0.7583], ["O", 0.3678, 0.7454, 0.9594], ["O", 0.6026, 0.2434, 0.7938], ["O", 0.9416, 0.205, 0.6585], ["O", 0.2691, 0.0583, 0.8732], ["O", 0.5333, 0.5441, 0.6144], ["O", 0.9587, 0.8041, 0.8468], ["O", 0.7824, 0.5309, 0.6912], ["O", 0.664, 0.1778, 0.9172], ["O", 0.4769, 0.7224, 0.8871], ["O", 0.0062, 0.1726, 0.7904], ["O", 0.1285, 0.7872, 0.8823], ["O", 0.8501, 0.3422, 0.6885], ["O", 0.8991, 0.41, 0.9267], ["O", 0.0377, 0.2704, 0.9362], ["Ta", 0.4607, 0.3972, 0.9371], ["Ta", 0.6072, 0.6871, 0.6396], ["Si", 0.9423, 0.1089, 0.9468], ["O", 0.3331, 0.2339, 0.6087], ["Si", 0.035, 0.1132, 0.7226], ["O", 0.7415, 0.0815, 0.6978], ["Si", 0.4758, 0.0843, 0.7967], ["O", 0.2518, 0.7262, 0.7278], ["O", 0.0752, 0.2739, 0.61], ["O", 0.5198, 0.9675, 0.7922], ["O", 0.0357, 0.0559, 0.9653], ["O", 0.5039, 0.9802, 0.6148], ["Si", 0.8523, 0.1518, 0.7851], ["O", 0.9737, 0.7158, 0.6559], ["Si", 0.802, 0.4281, 0.8632], ["O", 0.5527, 0.4493, 0.8027], ["O", 0.7645, 0.0575, 0.8115], ["Si", 0.2001, 0.9498, 0.7691], ["Si", 0.2916, 0.7941, 0.6968], ["O", 0.2839, 0.2645, 0.7932], ["O", 0.3633, 0.0615, 0.7732], ["Si", 0.6149, 0.9283, 0.6915], ["O", 0.6358, 0.8469, 0.7176], ["O", 0.0887, 0.4902, 0.967], ["O", 0.6591, 0.8177, 0.77], ["Si", 0.0558, 0.7263, 0.8527], ["O", 0.8949, 0.9848, 0.9247], ["O", 0.8983, 0.9702, 0.7344], ["O", 0.0632, 0.4916, 0.8096], ["Si", 0.1917, 0.6813, 0.7592], ["O", 0.1739, 0.5301, 0.9164], ["O", 0.3539, 0.2382, 0.96], ["Si", 0.7271, 0.5934, 0.8975], ["O", 0.7978, 0.2808, 0.8697], ["O", 0.2502, 0.6813, 0.672], ["O", 0.4586, 0.9031, 0.6943], ["O", 0.6422, 0.8349, 0.6134], ["Si", 0.8624, 0.6898, 0.6804], ["O", 0.8086, 0.7918, 0.9713], ["Si", 0.2188, 0.1122, 0.6286], ["O", 0.8112, 0.6618, 0.6134], ["O", 0.5947, 0.299, 0.6678], ["Si", 0.9487, 0.464, 0.7858], ["O", 0.7832, 0.0976, 0.6126], ["Ta", 0.3145, 0.5448, 0.8929], ["Ta", 0.5186, 0.1619, 0.6394], ["Si", 0.8008, 0.7868, 0.8519], ["O", 0.3192, 0.06, 0.6437], ["O", 0.7686, 0.0716, 0.7572], ["O", 0.7293, 0.8051, 0.8247], ["Si", 0.7394, 0.9238, 0.7439], ["O", 0.2302, 0.5239, 0.8604], ["O", 0.1815, 0.7349, 0.8336], ["Si", 0.6701, 0.4011, 0.8056], ["O", 0.4054, 0.0698, 0.8269], ["O", 0.6372, 0.888, 0.6591], ["O", 0.1659, 0.1857, 0.6504], ["O", 0.8292, 0.4578, 0.642], ["Si", 0.1092, 0.9187, 0.7069], ["O", 0.6026, 0.2702, 0.6096], ["Si", 0.22, 0.9377, 0.8964], ["O", 0.1011, 0.0575, 0.6991], ["Ta", 0.9608, 0.8617, 0.9403], ["O", 0.6192, 0.0037, 0.8757], ["O", 0.0935, 0.9885, 0.6105], ["O", 0.1789, 0.4354, 0.6534], ["O", 0.8599, 0.712, 0.9155], ["O", 0.3495, 0.93, 0.9123], ["O", 0.716, 0.6342, 0.8659], ["Si", 0.884, 0.2166, 0.6882], ["O", 0.8156, 0.0992, 0.9646], ["Si", 0.7351, 0.3189, 0.9369], ["O", 0.3292, 0.395, 0.9085], ["O", 0.9499, 0.7894, 0.705], ["Si", 0.3922, 0.3777, 0.8147], ["O", 0.1077, 0.002, 0.7857], ["O", 0.1644, 0.9446, 0.7374], ["O", 0.9988, 0.2279, 0.7105], ["Si", 0.763, 0.4016, 0.6726], ["O", 0.6976, 0.3988, 0.8381], ["O", 0.6156, 0.8972, 0.9225], ["Ta", 0.6174, 0.8704, 0.8046], ["O", 0.74, 0.7116, 0.6665], ["O", 0.5091, 0.0353, 0.9645], ["O", 0.863, 0.299, 0.7813], ["Si", 0.649, 0.9913, 0.6302], ["Si", 0.0447, 0.4228, 0.9368], ["O", 0.167, 0.7949, 0.7759], ["O", 0.0613, 0.8037, 0.9646], ["Si", 0.6287, 0.8734, 0.8893], ["Si", 0.9129, 0.6156, 0.6292], ["O", 0.9511, 0.56, 0.8568], ["O", 0.6194, 0.3702, 0.9385], ["O", 0.5884, 0.5588, 0.9134], ["O", 0.2899, 0.655, 0.7806], ["O", 0.1289, 0.9611, 0.919], ["Ta", 0.4614, 0.9039, 0.938], ["O", 0.1477, 0.1897, 0.7468], ["O", 0.3898, 0.2918, 0.843], ["O", 0.4839, 0.5224, 0.9641], ["O", 0.7628, 0.8738, 0.8758], ["O", 0.2129, 0.8816, 0.6903], ["Si", 0.2896, 0.5983, 0.6492], ["Si", 0.0906, 0.2757, 0.6427], ["O", 0.4431, 0.6216, 0.6596], ["O", 0.6397, 0.1033, 0.6529], ["O", 0.8241, 0.5014, 0.792], ["O", 0.3376, 0.4871, 0.8182], ["O", 0.7585, 0.3096, 0.9696], ["O", 0.4544, 0.7604, 0.8257], ["Ta", 0.2582, 0.6123, 0.8198], ["Si", 0.6533, 0.1606, 0.8835], ["O", 0.745, 0.4582, 0.892], ["O", 0.309, 0.6495, 0.6176], ["O", 0.5303, 0.1887, 0.8734]]}, "structure_after_r2scan": {"lattice_angstrom": [[9.567, 5.524, 0.0], [-9.567, 5.524, 0.0], [0.0, 0.0, 48.688]], "sites_fractional": [["Ga", 0.003, 0.5149, 0.5757], ["Ga", 0.1533, 0.8234, 0.5775], ["Ga", 0.0145, 0.9988, 0.5775], ["Ga", 0.1563, 0.3257, 0.5761], ["Ga", 0.3305, 0.6609, 0.5791], ["Ga", 0.3374, 0.169, 0.574], ["Ga", 0.4997, 0.4978, 0.5766], ["Ga", 0.6678, 0.8343, 0.5747], ["Ga", 0.4982, 0.9932, 0.5755], ["Ga", 0.6633, 0.3238, 0.5745], ["Ga", 0.8244, 0.6637, 0.5752], ["Ga", 0.8312, 0.1594, 0.5785], ["N", 0.1746, 0.6701, 0.5623], ["N", 0.3281, 0.9929, 0.5644], ["N", 0.1693, 0.1668, 0.5621], ["N", 0.3285, 0.4936, 0.565], ["N", 0.4961, 0.8255, 0.5631], ["N", 0.5027, 0.3359, 0.562], ["N", 0.6617, 0.6656, 0.5623], ["N", 0.8431, 0.9978, 0.5641], ["N", 0.6657, 0.1579, 0.562], ["N", 0.8281, 0.4969, 0.5634], ["N", 0.994, 0.826, 0.5624], ["N", 0.9922, 0.3375, 0.5645], ["Ga", 0.1688, 0.6677, 0.5228], ["Ga", 0.3323, 0.9981, 0.5235], ["Ga", 0.1665, 0.1665, 0.5226], ["Ga", 0.3326, 0.4995, 0.524], ["Ga", 0.4985, 0.8316, 0.5232], ["Ga", 0.5006, 0.3345, 0.5225], ["Ga", 0.6661, 0.6666, 0.5226], ["Ga", 0.8356, 0.0002, 0.5237], ["Ga", 0.667, 0.1652, 0.5228], ["Ga", 0.8327, 0.4995, 0.523], ["Ga", 0.9996, 0.833, 0.5228], ["Ga", 0.9979, 0.3337, 0.5238], ["N", 0.0, 0.5, 0.5098], ["N", 0.1667, 0.8333, 0.5098], ["N", 0.0, 0.0, 0.5098], ["N", 0.1667, 0.3333, 0.5098], ["N", 0.3333, 0.6667, 0.5098], ["N", 0.3333, 0.1667, 0.5098], ["N", 0.5, 0.5, 0.5098], ["N", 0.6667, 0.8333, 0.5098], ["N", 0.5, 0.0, 0.5098], ["N", 0.6667, 0.3333, 0.5098], ["N", 0.8333, 0.6667, 0.5098], ["N", 0.8333, 0.1667, 0.5098], ["Ga", 0.0, 0.5, 0.4696], ["Ga", 0.1667, 0.8333, 0.4696], ["Ga", 0.0, 0.0, 0.4696], ["Ga", 0.1667, 0.3333, 0.4696], ["Ga", 0.3333, 0.6667, 0.4696], ["Ga", 0.3333, 0.1667, 0.4696], ["Ga", 0.5, 0.5, 0.4696], ["Ga", 0.6667, 0.8333, 0.4696], ["Ga", 0.5, 0.0, 0.4696], ["Ga", 0.6667, 0.3333, 0.4696], ["Ga", 0.8333, 0.6667, 0.4696], ["Ga", 0.8333, 0.1667, 0.4696], ["N", 0.1667, 0.6667, 0.4564], ["N", 0.3333, 1.0, 0.4564], ["N", 0.1667, 0.1667, 0.4564], ["N", 0.3333, 0.5, 0.4564], ["N", 0.5, 0.8333, 0.4564], ["N", 0.5, 0.3333, 0.4564], ["N", 0.6667, 0.6667, 0.4564], ["N", 0.8333, 1.0, 0.4564], ["N", 0.6667, 0.1667, 0.4564], ["N", 0.8333, 0.5, 0.4564], ["N", 0.0, 0.8333, 0.4564], ["N", 1.0, 0.3333, 0.4564], ["Ga", 0.1667, 0.6667, 0.4162], ["Ga", 0.3333, 1.0, 0.4162], ["Ga", 0.1667, 0.1667, 0.4162], ["Ga", 0.3333, 0.5, 0.4162], ["Ga", 0.5, 0.8333, 0.4162], ["Ga", 0.5, 0.3333, 0.4162], ["Ga", 0.6667, 0.6667, 0.4162], ["Ga", 0.8333, 1.0, 0.4162], ["Ga", 0.6667, 0.1667, 0.4162], ["Ga", 0.8333, 0.5, 0.4162], ["Ga", 0.0, 0.8333, 0.4162], ["Ga", 1.0, 0.3333, 0.4162], ["N", 0.0, 0.5, 0.4031], ["N", 0.1667, 0.8333, 0.4031], ["N", 0.0, 0.0, 0.4031], ["N", 0.1667, 0.3333, 0.4031], ["N", 0.3333, 0.6667, 0.4031], ["N", 0.3333, 0.1667, 0.4031], ["N", 0.5, 0.5, 0.4031], ["N", 0.6667, 0.8333, 0.4031], ["N", 0.5, 0.0, 0.4031], ["N", 0.6667, 0.3333, 0.4031], ["N", 0.8333, 0.6667, 0.4031], ["N", 0.8333, 0.1667, 0.4031], ["Ga", 0.0, 0.5, 0.3629], ["Ga", 0.1667, 0.8333, 0.3629], ["Ga", 0.0, 0.0, 0.3629], ["Ga", 0.1667, 0.3333, 0.3629], ["Ga", 0.3333, 0.6667, 0.3629], ["Ga", 0.3333, 0.1667, 0.3629], ["Ga", 0.5, 0.5, 0.3629], ["Ga", 0.6667, 0.8333, 0.3629], ["Ga", 0.5, 0.0, 0.3629], ["Ga", 0.6667, 0.3333, 0.3629], ["Ga", 0.8333, 0.6667, 0.3629], ["Ga", 0.8333, 0.1667, 0.3629], ["N", 0.1667, 0.6667, 0.3498], ["N", 0.3333, 1.0, 0.3498], ["N", 0.1667, 0.1667, 0.3498], ["N", 0.3333, 0.5, 0.3498], ["N", 0.5, 0.8333, 0.3498], ["N", 0.5, 0.3333, 0.3498], ["N", 0.6667, 0.6667, 0.3498], ["N", 0.8333, 1.0, 0.3498], ["N", 0.6667, 0.1667, 0.3498], ["N", 0.8333, 0.5, 0.3498], ["N", 0.0, 0.8333, 0.3498], ["N", 1.0, 0.3333, 0.3498], ["H", 0.3333, 1.0, 0.3288], ["H", 0.1667, 0.1667, 0.3288], ["H", 0.3333, 0.5, 0.3288], ["H", 0.5, 0.8333, 0.3288], ["H", 0.6667, 0.6667, 0.3288], ["H", 0.6667, 0.1667, 0.3288], ["H", 0.8333, 0.5, 0.3288], ["H", 0.0, 0.8333, 0.3288], ["H", 1.0, 0.3333, 0.3288], ["Ga", 0.0048, 0.499, 0.9984], ["Ga", 0.1527, 0.8299, 0.9985], ["Ga", 0.0043, 0.0067, 0.0024], ["Ga", 0.1628, 0.3382, 0.0049], ["Ga", 0.3362, 0.6748, 0.9972], ["Ga", 0.3364, 0.1728, 0.9968], ["Ga", 0.4994, 0.4996, 0.0011], ["Ga", 0.6872, 0.8317, 0.9996], ["Ga", 0.5005, 0.0009, 0.002], ["Ga", 0.6768, 0.3317, 0.0001], ["Ga", 0.8362, 0.6824, 0.9997], ["Ga", 0.8238, 0.1617, 0.9988], ["N", 0.1696, 0.6714, 0.0119], ["N", 0.327, 0.9994, 0.0108], ["N", 0.1751, 0.1765, 0.0135], ["N", 0.3319, 0.5057, 0.0122], ["N", 0.51, 0.8338, 0.0114], ["N", 0.5069, 0.3338, 0.0119], ["N", 0.6617, 0.6603, 0.015], ["N", 0.8362, 0.0014, 0.0146], ["N", 0.6644, 0.1627, 0.0154], ["N", 0.841, 0.5109, 0.0107], ["N", 0.0005, 0.8408, 0.0156], ["N", 0.9914, 0.3276, 0.0138], ["Ga", 0.1675, 0.6679, 0.0523], ["Ga", 0.3313, 0.9998, 0.0522], ["Ga", 0.1682, 0.1671, 0.0537], ["Ga", 0.3342, 0.5025, 0.0533], ["Ga", 0.5022, 0.8331, 0.0523], ["Ga", 0.5011, 0.3327, 0.0526], ["Ga", 0.6666, 0.6666, 0.0541], ["Ga", 0.833, 0.9999, 0.0537], ["Ga", 0.6669, 0.166, 0.0542], ["Ga", 0.8349, 0.5025, 0.0522], ["Ga", 0.0001, 0.8339, 0.0543], ["Ga", 0.9969, 0.3319, 0.0538], ["N", 0.0, 0.5, 0.0665], ["N", 0.1667, 0.8333, 0.0665], ["N", 0.0, 0.0, 0.0665], ["N", 0.1667, 0.3333, 0.0665], ["N", 0.3333, 0.6667, 0.0665], ["N", 0.3333, 0.1667, 0.0665], ["N", 0.5, 0.5, 0.0665], ["N", 0.6667, 0.8333, 0.0665], ["N", 0.5, 0.0, 0.0665], ["N", 0.6667, 0.3333, 0.0665], ["N", 0.8333, 0.6667, 0.0665], ["N", 0.8333, 0.1667, 0.0665], ["Ga", 0.0, 0.5, 0.1067], ["Ga", 0.1667, 0.8333, 0.1067], ["Ga", 0.0, 0.0, 0.1067], ["Ga", 0.1667, 0.3333, 0.1067], ["Ga", 0.3333, 0.6667, 0.1067], ["Ga", 0.3333, 0.1667, 0.1067], ["Ga", 0.5, 0.5, 0.1067], ["Ga", 0.6667, 0.8333, 0.1067], ["Ga", 0.5, 0.0, 0.1067], ["Ga", 0.6667, 0.3333, 0.1067], ["Ga", 0.8333, 0.6667, 0.1067], ["Ga", 0.8333, 0.1667, 0.1067], ["N", 0.1667, 0.6667, 0.1198], ["N", 0.3333, 1.0, 0.1198], ["N", 0.1667, 0.1667, 0.1198], ["N", 0.3333, 0.5, 0.1198], ["N", 0.5, 0.8333, 0.1198], ["N", 0.5, 0.3333, 0.1198], ["N", 0.6667, 0.6667, 0.1198], ["N", 0.8333, 1.0, 0.1198], ["N", 0.6667, 0.1667, 0.1198], ["N", 0.8333, 0.5, 0.1198], ["N", 0.0, 0.8333, 0.1198], ["N", 1.0, 0.3333, 0.1198], ["Ga", 0.1667, 0.6667, 0.16], ["Ga", 0.3333, 1.0, 0.16], ["Ga", 0.1667, 0.1667, 0.16], ["Ga", 0.3333, 0.5, 0.16], ["Ga", 0.5, 0.8333, 0.16], ["Ga", 0.5, 0.3333, 0.16], ["Ga", 0.6667, 0.6667, 0.16], ["Ga", 0.8333, 1.0, 0.16], ["Ga", 0.6667, 0.1667, 0.16], ["Ga", 0.8333, 0.5, 0.16], ["Ga", 0.0, 0.8333, 0.16], ["Ga", 1.0, 0.3333, 0.16], ["N", 0.0, 0.5, 0.1732], ["N", 0.1667, 0.8333, 0.1732], ["N", 0.0, 0.0, 0.1732], ["N", 0.1667, 0.3333, 0.1732], ["N", 0.3333, 0.6667, 0.1732], ["N", 0.3333, 0.1667, 0.1732], ["N", 0.5, 0.5, 0.1732], ["N", 0.6667, 0.8333, 0.1732], ["N", 0.5, 0.0, 0.1732], ["N", 0.6667, 0.3333, 0.1732], ["N", 0.8333, 0.6667, 0.1732], ["N", 0.8333, 0.1667, 0.1732], ["Ga", 0.0, 0.5, 0.2134], ["Ga", 0.1667, 0.8333, 0.2134], ["Ga", 0.0, 0.0, 0.2134], ["Ga", 0.1667, 0.3333, 0.2134], ["Ga", 0.3333, 0.6667, 0.2134], ["Ga", 0.3333, 0.1667, 0.2134], ["Ga", 0.5, 0.5, 0.2134], ["Ga", 0.6667, 0.8333, 0.2134], ["Ga", 0.5, 0.0, 0.2134], ["Ga", 0.6667, 0.3333, 0.2134], ["Ga", 0.8333, 0.6667, 0.2134], ["Ga", 0.8333, 0.1667, 0.2134], ["N", 0.1667, 0.6667, 0.2265], ["N", 0.3333, 1.0, 0.2265], ["N", 0.1667, 0.1667, 0.2265], ["N", 0.3333, 0.5, 0.2265], ["N", 0.5, 0.8333, 0.2265], ["N", 0.5, 0.3333, 0.2265], ["N", 0.6667, 0.6667, 0.2265], ["N", 0.8333, 1.0, 0.2265], ["N", 0.6667, 0.1667, 0.2265], ["N", 0.8333, 0.5, 0.2265], ["N", 0.0, 0.8333, 0.2265], ["N", 1.0, 0.3333, 0.2265], ["H", 0.3333, 1.0, 0.2475], ["H", 0.1667, 0.1667, 0.2475], ["H", 0.3333, 0.5, 0.2475], ["H", 0.5, 0.8333, 0.2475], ["H", 0.6667, 0.6667, 0.2475], ["H", 0.6667, 0.1667, 0.2475], ["H", 0.8333, 0.5, 0.2475], ["H", 0.0, 0.8333, 0.2475], ["H", 1.0, 0.3333, 0.2475], ["Si", 0.1424, 0.1398, 0.7782], ["Si", 0.4006, 0.1309, 0.8536], ["O", 0.037, 0.652, 0.6059], ["O", 0.0285, 0.499, 0.7582], ["O", 0.3699, 0.7322, 0.9597], ["O", 0.5896, 0.2201, 0.7929], ["O", 0.9418, 0.1718, 0.6578], ["O", 0.2683, 0.0321, 0.8731], ["O", 0.5312, 0.5338, 0.614], ["O", 0.9609, 0.7805, 0.8473], ["O", 0.7998, 0.521, 0.6903], ["O", 0.6657, 0.157, 0.9179], ["O", 0.4748, 0.7028, 0.8874], ["O", 0.0184, 0.162, 0.7895], ["O", 0.1293, 0.7606, 0.8827], ["O", 0.8632, 0.3303, 0.683], ["O", 0.8976, 0.3928, 0.9269], ["O", 0.0411, 0.2591, 0.9363], ["Ta", 0.4581, 0.379, 0.9369], ["Ta", 0.6068, 0.6768, 0.6395], ["Si", 0.945, 0.0973, 0.9465], ["O", 0.3638, 0.1926, 0.6116], ["Si", 0.0388, 0.0974, 0.7215], ["O", 0.7359, 0.0716, 0.697], ["Si", 0.4767, 0.0566, 0.7977], ["O", 0.2395, 0.6915, 0.7271], ["O", 0.0696, 0.2433, 0.6085], ["O", 0.5377, 0.9526, 0.794], ["O", 0.0363, 0.0427, 0.9651], ["O", 0.4974, 0.9726, 0.6136], ["Si", 0.8581, 0.1261, 0.7866], ["O", 0.9736, 0.7269, 0.6558], ["Si", 0.8018, 0.4038, 0.8633], ["O", 0.5548, 0.4313, 0.8037], ["O", 0.779, 0.0229, 0.8124], ["Si", 0.1926, 0.9178, 0.7684], ["Si", 0.2841, 0.7653, 0.6966], ["O", 0.2923, 0.2377, 0.7919], ["O", 0.3558, 0.01, 0.7751], ["Si", 0.6133, 0.9139, 0.6915], ["O", 0.6444, 0.8368, 0.717], ["O", 0.0886, 0.4772, 0.9671], ["O", 0.6659, 0.7957, 0.769], ["Si", 0.0572, 0.7016, 0.8529], ["O", 0.8983, 0.9741, 0.9241], ["O", 0.9047, 0.9555, 0.7342], ["O", 0.0625, 0.4684, 0.8099], ["Si", 0.1767, 0.6465, 0.7582], ["O", 0.1724, 0.5162, 0.9161], ["O", 0.3506, 0.2224, 0.9602], ["Si", 0.7269, 0.5699, 0.8975], ["O", 0.7986, 0.2573, 0.8703], ["O", 0.2407, 0.6547, 0.6714], ["O", 0.4521, 0.8726, 0.695], ["O", 0.6315, 0.8223, 0.6131], ["Si", 0.8618, 0.6809, 0.6812], ["O", 0.8053, 0.7813, 0.9706], ["Si", 0.2277, 0.0837, 0.6306], ["O", 0.8103, 0.6686, 0.6135], ["O", 0.609, 0.2994, 0.665], ["Si", 0.9432, 0.4325, 0.7868], ["O", 0.7754, 0.0852, 0.6126], ["Ta", 0.3122, 0.5251, 0.8928], ["Ta", 0.5172, 0.1577, 0.6379], ["Si", 0.8022, 0.7615, 0.852], ["O", 0.321, 0.04, 0.6496], ["O", 0.7755, 0.0534, 0.758], ["O", 0.7294, 0.7723, 0.8244], ["Si", 0.7458, 0.9072, 0.7437], ["O", 0.231, 0.5003, 0.86], ["O", 0.1827, 0.7115, 0.8335], ["Si", 0.6675, 0.3766, 0.8056], ["O", 0.4103, 0.0426, 0.8283], ["O", 0.6363, 0.8753, 0.659], ["O", 0.1741, 0.1705, 0.6481], ["O", 0.849, 0.4703, 0.6399], ["Si", 0.1107, 0.9011, 0.7068], ["O", 0.6307, 0.2718, 0.6102], ["Si", 0.218, 0.9122, 0.8964], ["O", 0.1029, 0.0394, 0.6979], ["Ta", 0.9569, 0.8459, 0.9398], ["O", 0.6202, 0.9823, 0.8764], ["O", 0.1107, 0.9714, 0.6091], ["O", 0.1746, 0.4121, 0.6512], ["O", 0.8554, 0.6907, 0.916], ["O", 0.3485, 0.9096, 0.9128], ["O", 0.7179, 0.6088, 0.8658], ["Si", 0.8841, 0.1971, 0.6865], ["O", 0.8189, 0.0894, 0.9643], ["Si", 0.7337, 0.3003, 0.9371], ["O", 0.3245, 0.3752, 0.9091], ["O", 0.9481, 0.7753, 0.7066], ["Si", 0.3918, 0.3518, 0.8143], ["O", 0.1056, 0.9793, 0.7841], ["O", 0.179, 0.9385, 0.7364], ["O", 0.9971, 0.2085, 0.7094], ["Si", 0.7777, 0.398, 0.6696], ["O", 0.697, 0.3695, 0.8379], ["O", 0.6173, 0.8752, 0.923], ["Ta", 0.6233, 0.8424, 0.8042], ["O", 0.7293, 0.6892, 0.6681], ["O", 0.5136, 0.0214, 0.9643], ["O", 0.8514, 0.2659, 0.7869], ["Si", 0.6394, 0.9783, 0.63], ["Si", 0.0455, 0.4103, 0.9368], ["O", 0.1344, 0.7539, 0.7725], ["O", 0.0562, 0.7896, 0.965], ["Si", 0.6282, 0.8506, 0.8896], ["Si", 0.9199, 0.6306, 0.6287], ["O", 0.951, 0.5353, 0.8567], ["O", 0.615, 0.3476, 0.9383], ["O", 0.585, 0.5345, 0.9123], ["O", 0.2838, 0.6378, 0.7803], ["O", 0.1246, 0.937, 0.9184], ["Ta", 0.4654, 0.8884, 0.938], ["O", 0.1527, 0.1746, 0.7455], ["O", 0.3887, 0.2644, 0.8425], ["O", 0.4851, 0.5079, 0.9635], ["O", 0.7596, 0.8471, 0.8757], ["O", 0.2046, 0.8514, 0.6905], ["Si", 0.2826, 0.5774, 0.648], ["Si", 0.0888, 0.2509, 0.6413], ["O", 0.4383, 0.6069, 0.658], ["O", 0.6251, 0.0847, 0.6528], ["O", 0.8214, 0.4751, 0.7917], ["O", 0.3304, 0.4563, 0.8171], ["O", 0.7595, 0.2982, 0.97], ["O", 0.4562, 0.7312, 0.8245], ["Ta", 0.258, 0.5879, 0.8192], ["Si", 0.6538, 0.1388, 0.8842], ["O", 0.7458, 0.4352, 0.8921], ["O", 0.2956, 0.6306, 0.6167], ["O", 0.5299, 0.1666, 0.8745]]}, "definitions": "The barrier for holes is the channel's valence edge less the insulator's, and that for electrons is the insulator's conduction edge less the channel's. By our own rule, the glass's valence edge passes over one filled level for every 20 anions, which in oxides usually puts it 0.2 to 0.7 eV under the highest, and with nitrogen can put it further. Its conduction edge passes over up to as many empty levels that are spread over fewer than ten atoms.", "run_times": ["r²SCAN and HSE06 on the channel's crystal (4 atoms): 11 s on 16 vCPUs (Intel Xeon).", "melt, quench and vibrations of the glass with PET-MAD, 6 runs (124 atoms): 1,035 to 2,204 s each on 4 vCPUs (AMD EPYC, Intel Xeon).", "r²SCAN relaxation of the glass in the DFT code, 6 runs (124 atoms): 179 to 843 s each on 16 vCPUs (AMD EPYC).", "levels of the glass in the DFT code, once with HSE06 and twice with dielectric-dependent PBE0, 6 runs (124 atoms): 319 to 1,192 s each on 16 vCPUs (AMD EPYC, Intel Xeon).", "melt and quench of the insulator on the channel with PET-MAD, 10 runs (301 atoms): 680 to 3,142 s each on 16 vCPUs (AMD EPYC, Intel Xeon).", "r²SCAN relaxation of the stack in the DFT code, 10 runs (391 atoms): 357 to 990 s each on 16 vCPUs (AMD EPYC, Intel Xeon)."]}